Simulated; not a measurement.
{"material": "amorphous Zr₈₄Al₁₆ oxide", "family": "amorphous high-κ oxides", "design": {"base": "Zr", "second": "Al", "second_percent": 16, "third": null, "third_percent": 0, "fourth": null, "fourth_percent": 0, "nitrogen": 0}, "nominal_atomic_percent": {"Al": 5.48, "O": 65.75, "Zr": 28.77}, "method": "The learned potential PET-MAD-S 1.6 cooled 6 melts of about 101 atoms (starting temperature 3400 to 4200 K) at 75 to 93 K/ps, with its pressure corrected to DFT's, to 45% of their starting temperature, and then to 300 K in a few ps. r²SCAN+rVV10 then relaxed each glass's atoms and volume at 0 K. Springs kept the hot anions from pairing. So fast a quench leaves more disorder than a real glass has, and the composition may really crystallise or unmix. VASP then calculated the cells in r²SCAN+rVV10 at one k-point, without spin. A cell counts as relaxed if no force is over 0.15 eV/Å. A learned potential proposes how the ions follow a strain or a field, and directions in which it slides are pinned. That can leave one cell's modulus a fifth too high. The moduli are Voigt's averages, an upper bound. Neighbours are counted within 1.32 times the cation's usual distance to its three nearest anions, and their means are over the cations. The mean bond length averages each kind of bond's median. The formation energy is from the elements' crystals and molecules, whose runs had their own cutoff and k-meshes, with no correction. The electrons' responses are plain r²SCAN's. The spectrum is of independent electrons on a finer mesh, with the empty bands raised by HSE06's shift. Tauc's line is fitted where α is 30,000 to 200,000 per cm, and no gap is given where it ends well below the cells' lowest transitions. The index is at 633 nm, from ε∞ in a finite field, with that spectrum's dispersion.", "check_against_measurements": {"summary": "Against measurements on dense films and bulk glasses of oxides and oxynitrides, this method's mean error, and its root-mean-square error in a change, were: density 1% low and 5% (45 cases); Young's modulus 18% low and 21% (29 cases); index 1% high and 3% (34 cases); dielectric constant κ 3% low and 37% (76 cases); Tauc gap 13% low and 23% (31 cases, and 1 with no value). Over amorphous materials of all sorts, they were 1% high and 2% for 50 bond lengths, and 1% high and 13% for 53 coordination numbers. No formation energy or thermal conductivity was compared.", "properties": {"density": {"bar": "met", "least_change_taken_as_resolved": "12%"}, "Young's modulus": {"bar": "missed, with an error in a change of 21% (23% among films), against a bar of 11% and 64% for predicting no change", "least_change_taken_as_resolved": "26%"}, "refractive index": {"bar": "missed, with an error in a change of 4.1% among films, against a bar of 3.5% and 19% for predicting no change", "least_change_taken_as_resolved": "7%"}, "dielectric constant κ": {"bar": "missed, with an error in a change of 37% (45% among films), against a bar of 15% and 90% for predicting no change", "least_change_taken_as_resolved": "57%"}, "Tauc gap": {"bar": "missed, with an error in a change of 23%, against a bar of 9% and 39% for predicting no change", "least_change_taken_as_resolved": "26%"}, "mean bond length": {"bar": "missed, with an error in a change of 2.7% among films, against a bar of 2% and 22% for predicting no change", "least_change_taken_as_resolved": "4%"}, "mean coordination number": {"bar": "missed, with an error in a change of 13% (15% among films), against a bar of 10% and 69% for predicting no change", "least_change_taken_as_resolved": "17%"}}}, "known_limit": "In the comparison with measurements, five of nine films with much La or Zr had a calculated κ of 1.6 to 1.8 times the measured one, though two of LaLuO₃ had a third too little. So a rise in κ that comes from adding either may not be real.", "density_g_per_cm3": {"mean": 5.159, "standard_error": 0.074, "cells": 6}, "youngs_modulus_gpa": {"mean": 139.67, "standard_error": 9.041, "cells": 6}, "refractive_index": {"mean": 2.113, "standard_error": 0.018, "cells": 4}, "static_dielectric_constant": {"mean": 20.48, "standard_error": 0.894, "cells": 4}, "tauc_gap_ev": {"mean": 5.252, "standard_error": 0.042, "cells": 4}, "mean_coordination": {"mean": 6.217, "standard_error": 0.065, "cells": 6}, "mean_bond_length_angstrom": {"mean": 2.097, "standard_error": 0.004, "cells": 6}, "formation_energy_ev_per_atom": {"mean": -3.585, "standard_error": 0.012, "cells": 6}, "reuss_lower_bound_on_youngs_modulus_gpa": 126.063, "neighbours": {"Al": {"O": {"number": 4.559, "median_distance_angstrom": 1.801}}, "O": {"Al": {"number": 0.39, "median_distance_angstrom": 1.801}, "Zr": {"number": 2.851, "median_distance_angstrom": 2.138}}, "Zr": {"O": {"number": 6.543, "median_distance_angstrom": 2.138}}}, "spectrum": {"note": "Near and below the gap it includes the defect states that so fast a quench leaves.", "photon_energy_ev": [4.3, 4.8, 5.3, 5.8, 6.3, 6.8, 7.3, 7.8, 8.3], "epsilon_2": [0.0, 0.0, 0.058, 0.587, 1.958, 3.775, 4.999, 5.421, 5.501]}, "notes_on_the_results": {"remarks": ["HSE06's highest filled and lowest empty levels at Γ, which may be a defect's, lie 4.89, 5.43, 5.13, 5.12 eV apart in the cells. It puts the six levels on each side of the gap 1.14 eV further apart, on average, than r²SCAN does.", "Tauc's line is fitted to the cells' mean r²SCAN spectrum of independent electrons, raised by that much, where α is 30,000 to 200,000 cm⁻¹. α first reaches 10,000 cm⁻¹ at 5.40 eV and 100,000 cm⁻¹ at 5.95 eV.", "The cells' own indices are 2.087, 2.093, 2.166, 2.103, and those cells' mean density is 5.107 g/cm³."]}, "run_times": ["melt and quench on the learned potential PET-MAD-S 1.6 (with VASP's single points, to correct its pressure), 6 runs (97 to 102 atoms): 6,710 to 9,706 s each on 4 vCPUs (AMD EPYC).", "r²SCAN+rVV10 relaxation in VASP, 6 runs (97 to 102 atoms): 257 to 945 s each on 16 vCPUs (AMD EPYC, Intel Xeon).", "r²SCAN response to a field in VASP, 4 runs (97 to 102 atoms): 1,031 to 1,952 s each on 16 vCPUs (AMD EPYC, Intel Xeon).", "r²SCAN+rVV10 force constants in VASP, 4 runs (97 to 102 atoms): 408 to 670 s each on 16 vCPUs (Intel Xeon).", "r²SCAN+rVV10 elastic constants in VASP, 6 runs (97 to 102 atoms): 753 to 1,122 s each on 16 vCPUs (AMD EPYC, Intel Xeon).", "HSE06 levels in VASP, 4 runs (97 to 102 atoms): 282 to 342 s each on 16 vCPUs (AMD EPYC, Intel Xeon).", "r²SCAN optical spectrum in VASP, 4 runs (97 to 102 atoms): 915 to 1,313 s each on 16 vCPUs (AMD EPYC)."]}